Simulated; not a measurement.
{"formula": "Zr4AuZn", "space_group": "P4/mmm", "property": "optical response and colour of a metal", "method": {"name": "r²SCAN", "program": "dft", "known_error": "In our tests on 21 metals, its reflectance near 633 nm missed the measured one by 4 percentage points in the median, but by 19 to 28 in copper, TiN and AuAl₂, and in an earlier test by 38 in VN."}, "notes": ["The spectrum is that of independent particles, without local fields or spin–orbit coupling. The free electrons' damping isn't calculated, but taken as 0.1 eV. The transitions between bands are smeared by 0.1 eV, and their lifetimes, which would smooth peaks and dips, are left out.", "A reflectance is a flat surface's at normal incidence, and the colour is that of its mirror reflection in daylight. They and ε are means over polarisations. The film is free-standing and has that mean ε, and the sunlight is AM1.5G. The sphere is far smaller than the wavelength, and a value for a range is a mean over photon energy. The dip is the lowest clear local minimum from 390 to 750 nm, and its place is only rough.", "The lowest plasmon is taken as the first energy at which ε₁ rises through zero with an ε₂ under 2, or under 5 if that zero is sharp. The strongest peak of energy loss can lie far higher. Over 8 eV ε₁ often grazes zero, so the plasmon can be many eV wide, and another zero could have counted. Its energy hasn't been tested against measurement."], "values": {"unscreened_plasma_energy_of_free_electrons_eV": 3.44, "least_unscreened_plasma_energy_over_polarisations_eV": 2.96, "polarisation_of_plasmon_and_onset": "across c", "lowest_plasmon_eV": 15.09, "interband_onset_eV": null, "reflectance_percent": {"450 nm": 59, "550 nm": 56, "633 nm": 56, "650 nm": 57}, "permittivity_at_633_nm": {"ε1": 0.78, "ε2": 24}, "dip_in_reflectance": {"wavelength_nm": 570, "reflectance_percent": 55}, "interband_ε2": {"0.5 eV": 57, "0.75 eV": 43, "1 eV": 33, "1.25 eV": 27, "1.5 eV": 33, "2 eV": 23, "3 eV": 15, "5 eV": 7.9}, "colour_CIELAB": {"L*": 80, "a*": 0, "b*": -3, "C*": 3}, "sunlight_absorbed_by_an_opaque_piece_percent": 41, "daylight_through_a_10_nm_film_percent": 18, "width_of_hyperbolic_range_eV": 0.0, "absorption_of_a_small_sphere_in_water_um2_per_um3": {"400 to 700 nm": 13, "700 to 1350 nm": 4.4}, "mean_interband_ε2_from_800_to_2500_nm": 37}, "structure": {"cell": {"a": 3.295, "c": 11.451}, "sites": [["Zr", "2g", 0, 0, 0.3479], ["Zr", "2h", 0.5, 0.5, 0.1633], ["Au", "1a", 0, 0, 0], ["Zn", "1d", 0.5, 0.5, 0.5]], "relaxed_in": "r²SCAN", "starting_structure": "a guess, made by putting other elements into a structure that a learned potential had relaxed, and scaling its cell"}, "ground_state": {"method": "r²SCAN", "program": "dft", "energy_above_hull_meV_per_atom": 27, "magnetic_order": "none"}, "notes_on_the_results": {"notes": ["The free electrons' plasma energy is 3.44 eV (3.7 across c and 3.0 along c). The plasmon is given for light polarised across c, where the crystal conducts best. That polarisation's ε₁ first rises through zero at 0.82 eV, but with an ε₂ of 37 that is too damped to count as a plasmon. The lowest zero that is sharp, or has little loss, is the plasmon at 15.09 eV.", "For light polarised across c, the ε₂ of the transitions between bands is already over 1 at 0.3 eV, the lowest energy that is looked at, so no onset is given. A clear window, in which it stays under 1 just above the plasmon, is looked for only where the plasmon lies under 5 eV.", "At 633 nm, by axis, ε is 2.9 + 25i across c and −3.6 + 23i along c. Depending on the polarisation, it reflects 55% across c and 59% along c, a contrast of 4 points.", "The absorption of a small sphere of it in water has no strong, clear peak between 0.5 and 5 eV, but rises to 67 μm² per μm³ by 5 eV. The sphere's plasmon needs ε₁ near −3.5 and a small ε₂.", "From 1.49 eV to 2.38 eV, ε₁ is negative for one polarisation and positive for another, and that is the widest of several such stretches. But to count as hyperbolic it has to be larger in size than ε₂ in both, and no such range is 0.05 eV wide. Within that stretch it comes nearest at 1.59 eV, where ε is 5.5 + 31i across c and −5.7 + 31i along c."]}, "run_times": {"this_property": ["r²SCAN single point with independent-particle optics (6 atoms, 484 k-points, 242-point k-mesh for the optics, 97 bands, k·p interpolation between the k-points): 72 s on 4 vCPUs (AMD EPYC)."]}}